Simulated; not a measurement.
{"formula": "Zr6In2ON", "space_group": "I4/mmm", "property": "plasma frequency and Fermi velocity", "method": {"name": "r²SCAN", "program": "The DFT code and BoltzTraP2 26.3.1", "known_error": "In our tests on 28 metals, its plasma frequencies missed the measured ones by 13% in the median and were mostly too high, most of all in the magnets Fe and FeSn, at 1.7 and 2.6 times the measured."}, "notes": ["BoltzTraP2 interpolated the bands from 288 irreducible k-points. The sums over the Fermi surface are at 300 K, without spin–orbit coupling. The plasma frequency is Drude's, unscreened. All electrons are taken to have one mean free path λ, which isn't calculated. Correlations that make electrons heavier are left out."], "structure": {"cell": {"a": 6.22, "c": 9.484}, "sites": [["Zr", "4e", 0, 0, 0.2519], ["Zr", "8h", 0.2515, 0.2515, 0], ["In", "4d", 0, 0.5, 0.25], ["O", "2a", 0, 0, 0], ["N", "2b", 0, 0, 0.5]], "relaxed_in": "r²SCAN", "starting_structure": "a calculated one from the Alexandria database"}, "values": {"plasma_frequency_eV": 2.57, "rms_fermi_velocity_1e5_m_per_s": 2.36, "resistivity_times_mean_free_path_1e-16_ohm_m2": 19.9, "lowest_plasma_frequency_eV": 2.56, "highest_plasma_frequency_eV": 2.58, "resistivity_times_mean_free_path_along_best_axis_1e-16_ohm_m2": 19.0, "resistivity_times_mean_free_path_along_worst_axis_1e-16_ohm_m2": 22.0}, "ground_state": {"method": "r²SCAN", "program": "dft", "energy_above_hull_meV_per_atom": 101, "magnetic_order": "none"}, "notes_on_the_results": {"notes": ["The plasma frequency is 2.56 eV in the ab plane and 2.58 along c, with a root mean square of 2.57. On their own k-mesh, these sums have 0.83 states per eV and atom at the Fermi level.", "The resistivity times λ is 19.0 × 10⁻¹⁶ Ω m² in the ab plane and 22.0 along c, with a harmonic mean of 19.9."]}, "run_times": {"this_property": ["r²SCAN single point with band energies (10 atoms, 245 k-points, bands at 50 k-points): 16 s on 4 vCPUs (AMD EPYC).", "r²SCAN single point with band energies, 4 runs (10 atoms, 245 k-points): from 11 s (bands at 114 k-points) to 20 s (bands at 320 k-points) on 16 vCPUs (AMD EPYC), summing to 62 s.", "BoltzTraP2, band interpolation and Boltzmann transport, 3 runs (10 atoms, 6 bands): from 4 s (50 irreducible k-points) to 5 s (288 irreducible k-points) on 4 vCPUs (AMD EPYC), summing to 14 s.", "Together these used 19 vCPU-minutes."]}}